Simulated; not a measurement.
{"formula": "MgCdO2", "space_group": "R-3m", "property": "point defect", "of": {"defect": "Al on Mg's site"}, "method": {"name": "HSE06 supercell at one k-point, with the atoms held where r²SCAN left them after a search in PBEsol, and corrected for its size", "program": "VASP 6.6.1, with our DFT code for the band gap and the permittivities, and pydefect 0.10.1 for the correction"}, "notes": ["Charges from +1 to −1 were calculated, in a supercell of 72 atoms whose images lie 9.5 Å apart. There, at one mean-value k-point, away from Γ, VASP relaxed nine defect structures with PBEsol, and then, with r²SCAN, the best at each charge that the defect held. A relaxation stops, often at its first step in the second functional, once it is predicted to gain under 4 meV more in the first or 8 meV in the second, and that gain is counted. One that runs out of steps may have up to 50 meV left. The size correction (after Kumagai and Oba) uses a static permittivity of 13.5 to 14.9 by axis.", "Only the nearest neighbours are listed, so longer bonds may be left out.", "The remaining notes are on the crystal's structure and ground state.", "The gap of an oxide of Zn, Cd, In or tetravalent Sn in r²SCAN is often half the real one."], "caution": "Some of these results are doubtful; see the notes after them.", "values": {"host_band_gap_eV": 2.93, "stable_charges": [1, 0], "transition_levels": [{"charges": "+1/0", "above_valence_band_eV": 2.92, "below_conduction_band_eV": 0.02, "kind": "shallow donor"}]}, "structure": {"cell": {"a": 3.139, "c": 15.717}, "sites": [["Mg", "3a", 0, 0, 0], ["Cd", "3b", 0, 0, 0.5], ["O", "6c", 0, 0, 0.2604]], "relaxed_in": "r²SCAN", "starting_structure": "a calculated one from the Open Quantum Materials Database"}, "ground_state": {"method": "r²SCAN", "program": "our DFT code", "energy_above_hull_meV_per_atom": 59, "magnetic_order": "none"}, "notes_on_the_results": {"notes": ["VASP then ran HSE06 on two of the defect's structures and on the perfect cell, with the atoms held. Those are the states that were stable in r²SCAN or might become so, and the hybrid hasn't tested any other charge. The valence-band top is the perfect cell's highest level, moved by r²SCAN's step from its k-point to the true top, and the gap of 2.9 eV is HSE06's by our DFT code.", "As the Fermi level rises through the gap, the defect's charge goes from +1 to 0. (+1/0) is shallow: no deeper state of its electron was found, and a hydrogen-like model with a calculated band mass of 0.26 free-electron masses binds it by roughly 0.017 eV. No negative state was found to be stable in the gap.", "Counting from the valence-band top, the study from r²SCAN's energies, in the same gap, has (+1/0) shallow, about 0.017 eV from the conduction-band bottom by a hydrogen-like model.", "At a charge of +1, it has 6 O at 1.98 Å, where Mg had 6 O at 2.14 Å.", "In HSE06 some of the charge is in a band at a charge of 0, so that state is left out.", "At a charge of −1 the extra electrons spread widely from each of the search's usual starting structures that settled in PBEsol, whose conduction band lies too low. So three distorted starting structures were relaxed again at a k-point where that band lies 1.01 eV higher. None gave a settled structure with those electrons localised in the gap. A DX centre isn't ruled out.", "These further numbers aren't settled. A state at a charge of 0 isn't counted, since some of the charge is in a band. If it is counted, then by HSE06's own states, at +1 and 0, (+1/0) lies 0.52 eV inside the conduction band. The energy of so spread an electron depends on the cell. At its one k-point, the perfect crystal's lowest empty level lies 0.84 eV above the conduction-band bottom, and the electron gains up to 0.16 eV by exchange with itself.", "A shallow level's depth isn't the hybrid's own, since the model takes its mass and permittivity from the study in r²SCAN. HSE06 often makes so wide a gap too narrow, by a few tenths of an eV or, in the widest, by over 2 eV, so levels may lie further from one edge or both than is given, and one just inside the true gap may be missed."], "on_the_method": {"known_error": "Twenty donors' levels were 0.13 eV from measured ones on average, but the eight deeper than 0.1 eV were 0.3 off and the worst 1.2."}}, "run_times": {"this_property": ["Our DFT code, r²SCAN single point (4 atoms, 256 k-points): 2 s on 4 vCPUs (Intel Xeon 6975P-C).", "Our DFT code, HSE06 single point with band energies (4 atoms, 256 k-points, bands at 2 k-points): 16 s on 16 vCPUs (AMD EPYC).", "Our DFT code, r²SCAN single point with band energies (4 atoms, 500 k-points, bands at 4 k-points): 9 s on 4 vCPUs (Intel Xeon Platinum 8124M).", "Our DFT code, r²SCAN DFPT Γ-point phonons, permittivity and Born charges with their ground state (4 atoms, 432 k-points, further k-points of its own for the field's response): 20 s on 4 vCPUs (Intel Xeon 6975P-C).", "pydefect, finite-size charge corrections, 9 runs: 2 s each on 4 vCPUs, summing to 18 s.", "Its runs, timed or not, include those on the perfect crystal, and the semilocal search for the defect's structures."]}}